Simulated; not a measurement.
{"formula": "Hf2ZrAg", "space_group": "P4/mmm", "property": "electric field gradients and quadrupole couplings", "method": {"name": "r²SCAN", "program": "dft", "known_error": "In our tests on 74 crystals, 83 quadrupole couplings of various elements lay typically 10% from the measured ones, and within 25% four times in five, though small ones can be far off."}, "notes": ["The gradients are for atoms at rest. Vzz is the tensor's principal value of largest size. A coupling is the size of eQVzz/h, for the isotope's tabulated quadrupole moment Q (Stone, IAEA, INDC(NDS)-0833, 2021).", "Spin–orbit coupling is left out, which can move the gradients at and beside Hf. In our tests it moved some heavy elements' by next to nothing, and Bi's in Bi₂Se₃ by over half."], "caution": "Some of these results are doubtful; see the notes after them.", "structure": {"cell": {"a": 3.189, "c": 8.292}, "sites": [["Hf", "2g", 0, 0, 0.2623], ["Zr", "1c", 0.5, 0.5, 0], ["Ag", "1d", 0.5, 0.5, 0.5]], "relaxed_in": "r²SCAN", "starting_structure": "a calculated one from the Alexandria database"}, "values": {"sites": {"Hf": {"Vzz_1e21_V_per_m2": 6.28, "asymmetry": 0.0, "Vzz_axis": "along c", "isotope": "177Hf", "quadrupole_coupling_size_MHz": 511, "highest_NQR_line_MHz": 110}, "Zr": {"Vzz_1e21_V_per_m2": -1.75, "asymmetry": 0.0, "isotope": "91Zr", "quadrupole_coupling_size_MHz": 7.43, "highest_NQR_line_MHz": 2.23}, "Ag": {"Vzz_1e21_V_per_m2": -5.78, "asymmetry": 0.0}}}, "ground_state": {"method": "r²SCAN", "program": "dft", "energy_above_hull_meV_per_atom": 70, "magnetic_order": "none"}, "notes_on_the_results": {"notes": ["At Zr and Ag, a coarser mesh of k-points may change the gradient by up to a quarter, or by 0.04 × 10²¹ V/m² where it is small."]}, "run_times": {"this_property": ["r²SCAN single point with electric field gradients (4 atoms, 11,664 k-points): 21 s on 16 vCPUs (AMD EPYC).", "r²SCAN single point with electric field gradients (4 atoms, 4,536 k-points): 35 s on 4 vCPUs (AMD EPYC).", "Together these used 7.9 vCPU-minutes."]}}